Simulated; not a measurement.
{"formula": "Y4IrGa3", "space_group": "Pmm2", "property": "electric field gradients and quadrupole couplings", "method": {"name": "r²SCAN", "program": "dft", "known_error": "These runs use's own PAW data, which differ from the ground state's."}, "notes": ["The gradients are for atoms at rest. Vzz is the tensor's principal value of largest size. A coupling is the size of eQVzz/h, for the isotope's tabulated quadrupole moment Q (Stone, IAEA, INDC(NDS)-0833, 2021). A site's number counts its element's sites in the structure's order.", "Spin–orbit coupling is left out, which can move the gradients at and beside Ir. In our tests it moved some heavy elements' by next to nothing, and Bi's in Bi₂Se₃ by over half."], "caution": "Some of these results are doubtful; see the notes after them.", "structure": {"cell": {"a": 4.161, "b": 4.173, "c": 10.687}, "sites": [["Y", "1a", 0, 0, 0], ["Y", "1b", 0, 0.5, 0.2959], ["Y", "1c", 0.5, 0, 0.5207], ["Y", "1d", 0.5, 0.5, 0.7906], ["Ir", "1a", 0, 0, 0.7233], ["Ga", "1b", 0, 0.5, 0.5803], ["Ga", "1c", 0.5, 0, 0.2273], ["Ga", "1d", 0.5, 0.5, 0.0802]], "relaxed_in": "r²SCAN", "starting_structure": "a calculated one from the Alexandria database"}, "values": {"sites": {"Y1": {"Vzz_1e21_V_per_m2": -3.55, "asymmetry": 0.81}, "Y2": {"Vzz_1e21_V_per_m2": -0.65, "asymmetry": 0.04}, "Y3": {"Vzz_1e21_V_per_m2": -1.23, "asymmetry": 0.17}, "Y4": {"Vzz_1e21_V_per_m2": -3.32, "asymmetry": 0.62}, "Ir": {"Vzz_1e21_V_per_m2": 13.5, "asymmetry": 0.68, "Vzz_axis": "along a", "isotope": "191Ir", "quadrupole_coupling_size_MHz": 266, "highest_NQR_line_MHz": 143}, "Ga1": {"Vzz_1e21_V_per_m2": 3.81, "asymmetry": 0.88, "isotope": "69Ga", "quadrupole_coupling_size_MHz": 15.8, "highest_NQR_line_MHz": 8.84}, "Ga2": {"Vzz_1e21_V_per_m2": -1.32, "asymmetry": 0.94, "isotope": "69Ga", "quadrupole_coupling_size_MHz": 5.44, "highest_NQR_line_MHz": 3.1}, "Ga3": {"Vzz_1e21_V_per_m2": 2.87, "asymmetry": 0.14, "isotope": "69Ga", "quadrupole_coupling_size_MHz": 11.8, "highest_NQR_line_MHz": 5.94}}}, "ground_state": {"method": "r²SCAN", "program": "dft", "energy_above_hull_meV_per_atom": 36, "magnetic_order": "none"}, "notes_on_the_results": {"notes": ["By Löwdin's projections in the DFT code, Ir's d orbitals hold 8.13 electrons, and dxy + dx²−y² − (dxz + dyz)/2 − dz² is −0.10, with z along the axis of Vzz. These counts move charge from anions to cations, so they compare only between sites with like neighbours, and to about 0.03 electron. A positive imbalance makes Vzz more positive, but uneven p orbitals, which aren't counted, often outweigh it.", "The gradient at Ir is less sure than the known error says.", "At Y1, Y2, Y3, Y4, Ga1, Ga2 and Ga3, a coarser mesh of k-points may change the gradient by up to a quarter, or by 0.04 × 10²¹ V/m² where it is small.", "Where the asymmetry is near 1, Vzz's sign and axis say little."]}, "run_times": {"this_property": ["r²SCAN single point with electric field gradients (8 atoms, 2,160 k-points): 3.0 min on 4 vCPUs (Intel Xeon).", "r²SCAN single point with electric field gradients on a coarser k-mesh as a check (8 atoms, 968 k-points): 47 s on 4 vCPUs (Intel Xeon).", "r²SCAN single point (8 atoms, 486 k-points): 47 s on 4 vCPUs (AMD EPYC).", "Together these used 18 vCPU-minutes."]}}